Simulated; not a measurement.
{"formula": "SrCa2Ga", "space_group": "Cmcm", "property": "electric field gradients and quadrupole couplings", "method": {"name": "r²SCAN", "program": "dft", "known_error": "In our tests on 74 crystals, none a known magnet or with a U, 83 quadrupole couplings lay typically 10% from the measured ones, but small ones can be far off, and in four salts with nearly degenerate d orbitals Fe's Mössbauer splittings were mostly 1.6 to 3 times too large."}, "notes": ["The gradients are for atoms at rest. Vzz is the tensor's principal value of largest size. A coupling is the size of eQVzz/h, for the isotope's tabulated quadrupole moment Q (Stone, IAEA, INDC(NDS)-0833, 2021).", "The gradients are those of the magnetic state, whose order, uneven filling of the orbitals or slight distortion can give a site a gradient or an asymmetry that the structure's symmetry forbids. Where it makes a site's atoms differ, the largest is given. An NQR line leaves out the hyperfine field of that order, which would split it."], "caution": "Some of these results are doubtful; see the notes after them.", "values": {"sites": {"Sr": {"Vzz_1e21_V_per_m2": -5.39, "asymmetry": 0.37, "isotope": "87Sr", "quadrupole_coupling_size_MHz": 39.8, "highest_NQR_line_MHz": 6.55}, "Ca": {"Vzz_1e21_V_per_m2": null}, "Ga": {"Vzz_1e21_V_per_m2": -4.94, "asymmetry": 0.86, "Vzz_axis": "along a", "isotope": "69Ga", "quadrupole_coupling_size_MHz": 20.4, "highest_NQR_line_MHz": 11.4}}}, "structure": {"cell": {"a": 5.254, "b": 12.6, "c": 8.567}, "sites": [["Sr", "4c", 0, 0.0557, 0.25], ["Ca", "8f", 0, 0.3411, 0.0477], ["Ga", "4c", 0, 0.7942, 0.25]], "relaxed_in": "r²SCAN", "starting_structure": "a calculated one from the Alexandria database"}, "ground_state": {"method": "r²SCAN", "program": "dft", "energy_above_hull_meV_per_atom": 26, "magnetic_order": "ferromagnetic", "kind_of_order_is_decided_in_this_method": false}, "notes_on_the_results": {"notes": ["In 10²¹ V/m², Vzz comes out as +1.52 (asymmetry 0.86) at Ca. That isn't given as a value, since it changes much with the k-points.", "At Ga, a coarser mesh of k-points changes the gradient by 19%.", "By Löwdin's projections, Ga's p orbital along the axis of Vzz holds 1.07 electrons, and the two across it 0.97 each on average. These counts move charge from anions to cations, so they compare only between sites with like neighbours, and to about 0.03 electron. In our tests an imbalance of under 0.2 electron followed the gradient poorly.", "At Sr, a coarser mesh of k-points may change the gradient by up to a quarter, or by 0.04 × 10²¹ V/m² where it is small.", "Where the asymmetry is near 1, Vzz's sign and axis say little.", "The remaining notes are on the crystal's structure and ground state.", "The magnetic order is undecided, since a rougher run with opposed spins, which are slight within the atomic spheres, ended near or below parallel spins and wasn't followed up. DFT often gives a metal weak moments that the real one lacks, so this one's may not be real."]}, "run_times": {"this_property": ["r²SCAN single point with electric field gradients, 2 runs (8 atoms, spin-polarised): 2.0 min (1,536 k-points) and 2.0 min (750 k-points) on 16 vCPUs (AMD EPYC).", "r²SCAN single point, 2 runs (8 atoms, 320 k-points, spin-polarised): 37 to 50 s each on 16 vCPUs (AMD EPYC).", "Together these used 88 vCPU-minutes."]}}